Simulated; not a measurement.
{"formula": "YRhGe", "space_group": "P-62m", "property": "plasma frequency and Fermi velocity", "method": {"name": "r²SCAN", "program": "The DFT code and BoltzTraP2 26.3.1", "known_error": "In our tests on 28 metals, its plasma frequencies missed the measured ones by 13% in the median and were mostly too high, most of all in the magnets Fe and FeSn, at 1.7 and 2.6 times the measured."}, "notes": ["BoltzTraP2 interpolated the bands from 252 irreducible k-points. The sums over the Fermi surface are at 300 K, without spin–orbit coupling. The plasma frequency is Drude's, unscreened. All electrons are taken to have one mean free path λ, which isn't calculated. Correlations that make electrons heavier are left out."], "caution": "Some of these results are doubtful; see the notes after them.", "values": {"plasma_frequency_eV": 4.1, "rms_fermi_velocity_1e5_m_per_s": 6.3, "resistivity_times_mean_free_path_1e-16_ohm_m2": 19.6, "lowest_plasma_frequency_eV": 1.3, "highest_plasma_frequency_eV": 6.86, "resistivity_times_mean_free_path_along_best_axis_1e-16_ohm_m2": 7.18, "resistivity_times_mean_free_path_along_worst_axis_1e-16_ohm_m2": 142}, "structure": {"cell": {"a": 6.939, "c": 3.995}, "sites": [["Y", "3f", 0.4166, 0, 0], ["Rh", "3g", 0.7647, 0, 0.5], ["Ge", "1a", 0, 0, 0], ["Ge", "2d", "1/3", "2/3", 0.5]], "relaxed_in": "r²SCAN", "starting_structure": "a calculated one from the Open Quantum Materials Database"}, "ground_state": {"method": "r²SCAN", "program": "dft", "energy_above_hull_meV_per_atom": 30, "magnetic_order": "none"}, "notes_on_the_results": {"notes": ["The plasma frequency is 1.30 eV in the ab plane and 6.86 along c, with a root mean square of 4.10. On their own k-mesh, these sums have 0.30 states per eV and atom at the Fermi level.", "The resistivity times λ is 142 × 10⁻¹⁶ Ω m² in the ab plane and 7.18 along c, with a harmonic mean of 19.6.", "Its free electrons move almost only along one direction. Such a metal often opens a gap by a Peierls distortion, which needs a larger cell or less symmetry than the relaxation allows.", "The remaining notes are on the crystal's structure and ground state.", "The crystal lies 30 meV per atom above another structure of this formula, one from the Materials Project in space group Pnma."]}, "run_times": {"this_property": ["r²SCAN single point with band energies (9 atoms, 360 k-points, bands at 56 k-points): 31 s on 4 vCPUs (Intel Xeon).", "r²SCAN single point with band energies, 4 runs (9 atoms, 360 k-points): from 14 s (bands at 252 k-points) to 31 s (bands at 320 k-points) on 16 vCPUs (Intel Xeon), summing to 85 s.", "BoltzTraP2, band interpolation and Boltzmann transport, 3 runs (9 atoms, 6 bands): from 3 s (126 irreducible k-points) to 5 s (56 irreducible k-points) on 4 vCPUs (AMD EPYC), summing to 12 s.", "Together these used 26 vCPU-minutes."]}}